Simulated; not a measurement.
{"series": "Wet etching of GeH–Ge at a corner of a ten-atom cage cut from germanium and capped with H, as on a (111) face, with 3 further water molecules", "what_changes": "the etchant", "about": "These values are gathered from the members' own records, and the series may have further members that aren't given here. A pair of members is compared in the methods that have both. The methods disagree on it if two put it in opposite orders, each by more than any stated margin, and it's otherwise too close to tell if one is within that margin. Signs are counted likewise. A percentage is null where the mean size is within the margin. Agreement between methods doesn't show that they're right.", "quantities": [{"quantity": "the free-energy barrier at 25 °C, in kJ/mol, as the largest rise from the separate reactants, their complex or an intermediate", "methods_and_checks": ["Each cluster is a free molecule, whose name gives the bond that breaks after a dash, or as atoms 1 and 2 of its SMILES, and one step's rate isn't a film's etch rate. The functionals' values are def2-TZVPD single points by PySCF 2.15.1, in SMD water unless another continuum is named, on B3LYP-D4's structures, which a learned potential proposed, and with B3LYP-D4's vibrations. Any CCSD(T) is Psi4 1.11's DLPNO, with MP2's correction to the basis limit and ωB97M-V's solvation. The separate reactants are the cluster alone, and the etchant with its waters, each at 1 mol/L but for water, which is pure. Every method's barrier is along the path whose top is the lowest found by ωB97M-V, though it may start from a minimum beside that path, and every method's highest free energy is on that same path, which needn't be the lowest by the other methods. These calculations missed their check against measurements. ωB97M-V's barriers are 13 kJ/mol (17%) off on average for molecules in water, and order 49 of 53 clearly different pairs rightly, but its differences are about as far off as the measured ones are large. Against films' etch rates it's 27 kJ/mol (30%) off for Si, Ge and their compounds, and 44 (54%) too low for metals' oxides. It orders only 24 of 35 clear pairs of films rightly, and wrongly makes nitride faster than silica in dilute HF, and Ge slower than Si in H₂O₂.", {"for": ["H₂O₂, as an oxidant", "HO₂⁻, as an oxidant"], "about": "In our oxidations by peroxides, ωB97M-V is on average 14 kJ/mol (about 12% of the barrier) above CCSD(T) at 100 highest saddles whose O–O is over 1.7 Å, by up to 49, but on average level with it at 292 shorter ones. So a barrier with a long O–O is probably too high, and its choice between two mechanisms with unlike O–O lengths is unreliable."}, {"for": ["H₂O₂, as an oxidant", "HO₂⁻, as an oxidant"], "about": "The products' complex is the lowest oxidised form that was found, which may lie further steps beyond the last saddle."}], "members": [{"member": "water", "note": "Direct. Its record lists a doubt.", "ωB97M-V": 162.0, "PBE0-D3(BJ)": 168.7, "r²SCAN-D4": 164.2, "LC-ωPBE-D3(BJ)": 185.9, "ωB97M-V in C-PCM": 179.5}, {"member": "HF", "note": "Dissociative.", "ωB97M-V": 177.1, "PBE0-D3(BJ)": 178.4, "r²SCAN-D4": 169.1, "LC-ωPBE-D3(BJ)": 178.7, "ωB97M-V in C-PCM": 226.4}, {"member": "F⁻", "note": "Direct.", "ωB97M-V": 160.2, "PBE0-D3(BJ)": 167.9, "r²SCAN-D4": 148.1, "LC-ωPBE-D3(BJ)": 177.6, "ωB97M-V in C-PCM": 149.5}, {"member": "HF₂⁻", "note": "Direct. Its record lists a doubt.", "ωB97M-V": 158.1, "PBE0-D3(BJ)": 167.4, "r²SCAN-D4": 156.6, "LC-ωPBE-D3(BJ)": 190.6, "ωB97M-V in C-PCM": 155.2}, {"member": "H₂O₂, as an oxidant", "note": "Oxidation in one step. Its record lists a doubt.", "ωB97M-V": 175.7, "PBE0-D3(BJ)": 149.3, "r²SCAN-D4": 107.7, "LC-ωPBE-D3(BJ)": 207.0, "ωB97M-V in C-PCM": 179.2}, {"member": "HO₂⁻, as an oxidant", "note": "Oxidation in several steps.", "ωB97M-V": 131.1, "PBE0-D3(BJ)": 121.6, "LC-ωPBE-D3(BJ)": 163.7, "ωB97M-V in C-PCM": 120.8}]}, {"quantity": "the path's highest free energy above the separate reactants at 25 °C, in kJ/mol", "methods_and_checks": ["Each cluster is a free molecule, whose name gives the bond that breaks after a dash, or as atoms 1 and 2 of its SMILES, and one step's rate isn't a film's etch rate. The functionals' values are def2-TZVPD single points by PySCF 2.15.1, in SMD water unless another continuum is named, on B3LYP-D4's structures, which a learned potential proposed, and with B3LYP-D4's vibrations. Any CCSD(T) is Psi4 1.11's DLPNO, with MP2's correction to the basis limit and ωB97M-V's solvation. The separate reactants are the cluster alone, and the etchant with its waters, each at 1 mol/L but for water, which is pure. Every method's barrier is along the path whose top is the lowest found by ωB97M-V, though it may start from a minimum beside that path, and every method's highest free energy is on that same path, which needn't be the lowest by the other methods. These calculations missed their check against measurements. ωB97M-V's barriers are 13 kJ/mol (17%) off on average for molecules in water, and order 49 of 53 clearly different pairs rightly, but its differences are about as far off as the measured ones are large. Against films' etch rates it's 27 kJ/mol (30%) off for Si, Ge and their compounds, and 44 (54%) too low for metals' oxides. It orders only 24 of 35 clear pairs of films rightly, and wrongly makes nitride faster than silica in dilute HF, and Ge slower than Si in H₂O₂.", {"for": ["H₂O₂, as an oxidant", "HO₂⁻, as an oxidant"], "about": "In our oxidations by peroxides, ωB97M-V is on average 14 kJ/mol (about 12% of the barrier) above CCSD(T) at 100 highest saddles whose O–O is over 1.7 Å, by up to 49, but on average level with it at 292 shorter ones. So a barrier with a long O–O is probably too high, and its choice between two mechanisms with unlike O–O lengths is unreliable."}, {"for": ["H₂O₂, as an oxidant", "HO₂⁻, as an oxidant"], "about": "The products' complex is the lowest oxidised form that was found, which may lie further steps beyond the last saddle."}], "members": [{"member": "water", "ωB97M-V": 162.0, "PBE0-D3(BJ)": 168.7, "r²SCAN-D4": 164.2, "LC-ωPBE-D3(BJ)": 185.9, "ωB97M-V in C-PCM": 179.5}, {"member": "HF", "ωB97M-V": 177.1, "PBE0-D3(BJ)": 178.4, "r²SCAN-D4": 169.1, "LC-ωPBE-D3(BJ)": 178.7, "ωB97M-V in C-PCM": 226.4}, {"member": "F⁻", "ωB97M-V": 160.2, "PBE0-D3(BJ)": 167.9, "r²SCAN-D4": 148.1, "LC-ωPBE-D3(BJ)": 177.6, "ωB97M-V in C-PCM": 149.5}, {"member": "HF₂⁻", "ωB97M-V": 158.1, "PBE0-D3(BJ)": 167.4, "r²SCAN-D4": 156.6, "LC-ωPBE-D3(BJ)": 190.6, "ωB97M-V in C-PCM": 155.2}, {"member": "H₂O₂, as an oxidant", "ωB97M-V": 175.7, "PBE0-D3(BJ)": 149.3, "r²SCAN-D4": 107.7, "LC-ωPBE-D3(BJ)": 207.0, "ωB97M-V in C-PCM": 179.2}, {"member": "HO₂⁻, as an oxidant", "ωB97M-V": 131.1, "PBE0-D3(BJ)": 121.6, "LC-ωPBE-D3(BJ)": 163.7, "ωB97M-V in C-PCM": 120.8}]}, {"quantity": "the free energy of the whole reaction with the neutral reagent, between separate molecules with no explicit water at 25 °C, in kJ/mol", "methods_and_checks": ["Each cluster is a free molecule, whose name gives the bond that breaks after a dash, or as atoms 1 and 2 of its SMILES, and one step's rate isn't a film's etch rate. The functionals' values are def2-TZVPD single points by PySCF 2.15.1, in SMD water unless another continuum is named, on B3LYP-D4's structures, which a learned potential proposed, and with B3LYP-D4's vibrations. Any CCSD(T) is Psi4 1.11's DLPNO, with MP2's correction to the basis limit and ωB97M-V's solvation. The separate reactants are the cluster alone, and the etchant with its waters, each at 1 mol/L but for water, which is pure.", "Against eight measured equilibria, ωB97M-V's net reactions are 28 kJ/mol (109%) too favourable for the four in which HF replaces a borate's OH, and 6 (47%) off on average for the rest.", {"for": ["HF"], "about": "Against the NBS tables (Wagman et al., J. Phys. Chem. Ref. Data 11, Suppl. 2, 1982), ωB97M-V in SMD hydrates a lone HF 14 kJ/mol (43%) too weakly, and a water 4 kJ/mol (16%) too strongly, which by itself makes the side with HF too high."}], "members": [{"member": "water", "ωB97M-V": 50.8, "PBE0-D3(BJ)": 62.0, "r²SCAN-D4": 51.9, "LC-ωPBE-D3(BJ)": 56.1, "ωB97M-V in C-PCM": 62.1}, {"member": "HF", "ωB97M-V": 12.4, "PBE0-D3(BJ)": 27.4, "r²SCAN-D4": 14.9, "LC-ωPBE-D3(BJ)": 18.9, "ωB97M-V in C-PCM": 21.7}, {"member": "H₂O₂, as an oxidant", "ωB97M-V": -325.7, "PBE0-D3(BJ)": -309.8, "r²SCAN-D4": -321.6, "LC-ωPBE-D3(BJ)": -322.2, "ωB97M-V in C-PCM": -318.6}], "agreement": {"margin": 4.0, "all methods": {"on_each_member's_sign": {"agree": 3, "disagree": 0}, "on_each_pair's_order": {"agree": 3, "disagree": 0}}, "PBE0-D3(BJ) against ωB97M-V": {"on_each_member's_sign": {"agree": 3, "disagree": 0}, "on_each_pair's_order": {"agree": 3, "disagree": 0}, "mean_difference": 14.0, "mean_absolute_difference_as_percent_of_the_mean_size": 10.8, "mean_absolute_difference_in_changes_between_members_as_percent_of_their_mean_size": 1.2}, "r²SCAN-D4 against ωB97M-V": {"on_each_member's_sign": {"agree": 3, "disagree": 0}, "on_each_pair's_order": {"agree": 3, "disagree": 0}, "mean_difference": 2.57, "mean_absolute_difference_as_percent_of_the_mean_size": 2.0, "mean_absolute_difference_in_changes_between_members_as_percent_of_their_mean_size": 0.8}, "LC-ωPBE-D3(BJ) against ωB97M-V": {"on_each_member's_sign": {"agree": 3, "disagree": 0}, "on_each_pair's_order": {"agree": 3, "disagree": 0}, "mean_difference": 5.1, "mean_absolute_difference_as_percent_of_the_mean_size": 3.9, "mean_absolute_difference_in_changes_between_members_as_percent_of_their_mean_size": 0.8}, "ωB97M-V in C-PCM against ωB97M-V": {"on_each_member's_sign": {"agree": 3, "disagree": 0}, "on_each_pair's_order": {"agree": 3, "disagree": 0}, "mean_difference": 9.23, "mean_absolute_difference_as_percent_of_the_mean_size": 7.1, "mean_absolute_difference_in_changes_between_members_as_percent_of_their_mean_size": 1.1}}}]}